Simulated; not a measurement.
{"formula": "CuCl", "space_group": "F-43m", "property": "relaxed structure and ground state", "method": {"name": "rVV10", "program": "VASP 6.6.1", "in_general": "The crystal is relaxed with density functional theory in VASP, a plane-wave PAW code, using rVV10, a nonlocal van der Waals functional, with spin. DFT starts from a learned potential's guess (PET-MAD or PET-OMat) where that lies near the starting structure, and from the starting structure too where the guess goes far. A few collinear magnetic orders are tried wherever a moment survives, and the relaxation keeps the starting symmetry unless such an order lowers it. All this is at 0 K, for perfectly ordered crystals, without zero-point energy, spin–orbit coupling or a Hubbard U. VASP gives the energies, forces and stresses, and our own optimiser moves the atoms and the cell, with the stress corrected for the finite cutoff."}, "values": {"volume_Å3_per_atom": 20.04, "density_g_per_cm3": 4.1, "formation_energy_eV_per_atom": -0.531, "band_gap_eV": 0.31, "least_direct_gap_eV": 0.31, "magnetic_order": "none"}, "structure": {"cell": {"a": 5.433}, "sites": [["Cu", "4a", 0, 0, 0], ["Cl", "4c", 0.25, 0.25, 0.25]], "relaxed_in": "rVV10", "starting_structure": "a measured one from the Crystallography Open Database", "before_relaxation": {"space_group": "F-43m", "cell": {"a": 5.42}, "sites": [["Cu", "4a", 0, 0, 0], ["Cl", "4c", 0.25, 0.25, 0.25]]}}, "measured": ["Measured at an unlisted temperature: a = 5.420 Å (Hull and Keen, Physical Review B, 1994; COD 9013925). The relaxed volume is 0.7% larger."], "notes_on_the_results": {"notes": ["Relaxed CuCl: space group F-43m, 2 atoms in the primitive cell, 20.04 Å³ per atom, 4.10 g/cm³", "Neighbours: Cu has 4 Cl at 2.35 Å [CuCl₄ tetrahedron]. Cl has 4 Cu at 2.35 Å. The shortest Cu–Cu distance is 3.84 Å.", "Formation energy: −0.531 eV per atom, from fcc Cu (space group Fm-3m) and Cl₂ molecules.", "Magnetism: no moments. No lower state came from starting with parallel or opposed spins.", "Band gap (rVV10): 0.31 eV, direct, at Γ."]}, "run_times": {"this_calculation": ["VASP, rVV10 single point, 5 runs: from 6 s (2 atoms, 6×6×6 k-mesh, light settings) to 19 s (4 atoms, 108 k-points, spin-polarised, light settings) on 16 vCPUs, summing to 59 s.", "The learned potential PET-OMat, finite-difference Hessian to precondition DFT's relaxation (2 atoms): 8 s on 4 vCPUs (Intel Xeon).", "VASP, rVV10 relaxation (2 atoms, 6×6×6 k-mesh, 3 steps): 18 s on 16 vCPUs (AMD EPYC).", "VASP, rVV10 single point with band energies (2 atoms, 8×8×8 k-mesh, bands at 110 k-points): 18 s on 16 vCPUs (AMD EPYC).", "Together these used 26 vCPU-minutes."]}}